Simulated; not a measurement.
{"formula": "C18H14BrNO2S", "space_group": "P-1", "property": "effective masses", "method": {"name": "r²SCAN+rVV10 without spin–orbit coupling or phonons, as the bare bands' conductivity masses, averaged over each edge's carriers at 300 K", "program": "The DFT code and BoltzTraP2 26.3.1"}, "notes": ["A carrier's mass is the harmonic mean over directions.", "The distance to the next band is the least at one k-point, among the states within 0.1 eV of the edge.", "A density-of-states mass gives the effective density of states at 300 K, and can lie under the conductivity mass where a band isn't parabolic.", "Values are capped at 50 mₑ. A heavier mass is only rough, and the interpolation's noise can make it far too light.", "Coordinates of k are in the reciprocal axes of the conventional cell.", "The remaining notes are on the crystal's structure and ground state.", "In a crystal of molecules, the gap in r²SCAN+rVV10 was typically 35 to 45% narrower than by G₀W₀ in our tests."], "structure": {"cell": {"a": 9.557, "b": 9.039, "c": 9.617, "alpha": 99.44, "beta": 110.13, "gamma": 92.61}, "sites": [["C", "2i", 0.0308, 0.2376, 0.4242], ["C", "2i", 0.0526, 0.2131, 0.2825], ["C", "2i", 0.1047, 0.8409, 0.3324], ["C", "2i", 0.1102, 0.8248, 0.5909], ["C", "2i", 0.1119, 0.4948, 0.9063], ["C", "2i", 0.1475, 0.3133, 0.5686], ["C", "2i", 0.1841, 0.2669, 0.2503], ["C", "2i", 0.1769, 0.843, 0.2299], ["C", "2i", 0.1947, 0.4883, 0.7982], ["C", "2i", 0.1845, 0.8303, 0.482], ["C", "2i", 0.2145, 0.1836, 0.1298], ["C", "2i", 0.2746, 0.4017, 0.3299], ["C", "2i", 0.3308, 0.8375, 0.2791], ["C", "2i", 0.3328, 0.2332, 0.0907], ["C", "2i", 0.3401, 0.8265, 0.528], ["C", "2i", 0.394, 0.45, 0.2912], ["C", "2i", 0.423, 0.3663, 0.1712], ["C", "2i", 0.4144, 0.8307, 0.4274], ["H", "2i", -0.0149, 0.8487, 0.2953], ["H", "2i", 0.0082, 0.546, 0.8654], ["H", "2i", 0.0856, 0.3826, 0.9242], ["H", "2i", 0.1145, 0.8485, 0.1133], ["H", "2i", 0.144, 0.0802, 0.0663], ["H", "2i", 0.1827, 0.5624, 1.0152], ["H", "2i", 0.2307, 0.6009, 0.7872], ["H", "2i", 0.2505, 0.4715, 0.4201], ["H", "2i", 0.2919, 0.4255, 0.8304], ["H", "2i", 0.3538, 0.1677, -0.0036], ["H", "2i", 0.4044, 0.817, 0.6431], ["H", "2i", 0.4639, 0.5541, 0.3534], ["H", "2i", 0.4657, 0.1742, 0.5373], ["H", "2i", 0.5146, 0.4056, 0.1398], ["O", "2i", 0.0931, 0.4142, 0.6488], ["O", "2i", 0.2767, 0.2852, 0.6079], ["N", "2i", 0.0634, 0.8623, 0.8332], ["S", "2i", 0.1994, 0.909, 0.7761], ["Br", "2i", 0.4298, 0.838, 0.1385]], "relaxed_in": "r²SCAN+rVV10", "starting_structure": "a measured one from the Crystallography Open Database"}, "values": {"electron_mass_mₑ": 20, "electron_masses_by_direction_mₑ": {"at 4° from a": 8.9, "at 13° from the normal to the ab plane": 35, "at 4° from the normal to the ac plane": "over 50"}, "electron_density_of_states_mass_mₑ": 11, "effective_density_of_conduction_states_at_300_K_per_cm3": 8.8e+20, "conduction_bottom_at": "zone-boundary point k = (0.5, 0.5, −0.5)", "distance_to_the_next_conduction_band_eV": 0.0, "hole_mass_mₑ": 26, "hole_masses_by_direction_mₑ": {"at 19° from [110]": 12, "at 22° from [1−10]": 46, "at 8° from the normal to the ab plane": "over 50"}, "hole_density_of_states_mass_mₑ": 14, "effective_density_of_valence_states_at_300_K_per_cm3": 1.4e+21, "valence_top_at": "near k = (0.36, −0.19, 0.28)", "distance_to_the_next_valence_band_eV": 0.0}, "ground_state": {"method": "r²SCAN+rVV10", "program": "dft", "energy_above_hull_meV_per_atom": 239, "magnetic_order": "none"}, "notes_on_the_results": {"notes": ["Electrons, whose edge lies at the zone-boundary point k = (0.5, 0.5, −0.5): 8.94 mₑ at 4° from a, 35.2 at 13° from the normal to the ab plane and 160 at 4° from the normal to the ac plane, with a harmonic mean of 20.5. Their density-of-states mass, with all bands and valleys, is 10.7 mₑ. At the edge's own wavevector, the next band lies 0.05 eV higher. Among the states within 0.1 eV of the edge, that vertical distance falls to zero.", "The valence band comes within 0.02 eV of its top at the zone-boundary point k = (0.5, 0.5, −0.5) too.", "Holes, whose edge lies at a point near k = (0.36, −0.19, 0.28): 11.6 mₑ at 19° from [110], 45.6 at 22° from [1−10] and 120 at 8° from the normal to the ab plane, with a harmonic mean of 25.7. Their band comes within 0.02 eV of that edge at the zone-boundary point k = (0.5, 0.5, −0.5), where the gap counts as direct. Their density-of-states mass, with all bands and valleys, is 14.5 mₑ. At the edge's own wavevector, the next band lies 0.08 eV lower. Among the states within 0.1 eV of the edge, that vertical distance falls to zero.", "The remaining notes are on the crystal's structure and ground state.", "Its volume ends 7% smaller than in the measured structure from which it began. The calculation leaves out thermal and zero-point expansion."], "on_the_method": {"known_error": "We have no test on crystals of molecules or on bands as narrow as its electrons' and holes', whose masses depend strongly on the functional, and whose real carriers often hop as small polarons."}}, "run_times": {"this_property": ["r²SCAN+rVV10 single point with band energies, 5 runs (74 atoms, 18 k-points): from 19 s (bands at 1 k-point) to 3.0 min (bands at 320 k-points) on 16 vCPUs (Intel Xeon), summing to 8.2 min.", "BoltzTraP2, band interpolation and Boltzmann transport (74 atoms, 6 bands, 241 irreducible k-points): 3 s on 4 vCPUs (AMD EPYC).", "Together these used 2.2 vCPU-hours."]}}